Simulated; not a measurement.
{"formula": "C7H6BrNO", "space_group": "P2_1/c", "property": "Bader charges", "method": {"name": "r²SCAN+rVV10, with Bader's analysis of the density", "program": "our DFT code", "known_error": "In our tests on over 100 crystals, our DFT code's and VASP's mean charges of an element differed by 0.01 e in the median, and by about 0.3 e at most, in perchlorates, where our DFT code's match a calculation with all the electrons."}, "notes": ["Sites are numbered by element in the order of the structure's list, and are given only where an element's atoms differ by 0.05 e or more.", "A Bader charge is not an oxidation state: in a salt it's usually smaller, and in an alloy it also counts how the atoms share the space.", "Our own script averages the atoms' charges, and gives any maximum of the density on a bond between two like atoms of a non-metal or metalloid to those atoms.", "The remaining notes are on the crystal's structure and ground state.", "In a crystal of molecules, the gap in r²SCAN+rVV10 was typically 35 to 45% narrower than by G₀W₀ in our tests."], "structure": {"cell": {"a": 7.647, "b": 3.927, "c": 22.95, "beta": 98.87}, "sites": [["C", "4e", 0.0131, 0.1299, 0.3205], ["C", "4e", 0.0679, 0.6195, 0.5919], ["C", "4e", 0.1034, 0.4963, 0.4241], ["C", "4e", 0.1138, 0.6973, 0.1439], ["C", "4e", 0.1847, 0.2529, 0.8371], ["C", "4e", 0.2351, 0.0653, 0.889], ["C", "4e", 0.4138, 0.5647, 0.4053], ["H", "4e", 0.0205, 0.4833, 0.2196], ["H", "4e", 0.1381, 0.6423, 0.4642], ["H", "4e", 0.167, 0.5611, 0.5644], ["H", "4e", 0.2473, 0.6022, 0.1566], ["H", "4e", 0.3665, -0.0147, 0.5069], ["H", "4e", 0.4846, -0.0075, 0.1207], ["O", "4e", 0.372, 0.1325, 0.5423], ["N", "4e", 0.4525, 0.7333, 0.9491], ["Br", "4e", 0.3518, 0.1332, 0.2865]], "relaxed_in": "r²SCAN+rVV10", "starting_structure": "a measured one from the Crystallography Open Database"}, "values": {"mean_charges_e": {"C": 0.08, "H": 0.17, "O": -0.77, "N": -0.68, "Br": -0.1}, "charges_of_unlike_sites_e": {"C1": 0.01, "C2": -0.01, "C3": -0.02, "C4": -0.02, "C5": -0.12, "C6": 0.04, "C7": 0.67, "H1": 0.08, "H2": 0.06, "H3": 0.08, "H4": 0.07, "H5": 0.62, "H6": 0.1}, "mean_basin_volumes_Å3": {"C": 10.4, "H": 5.6, "O": 16.0, "N": 12.5, "Br": 34.0}}, "ground_state": {"method": "r²SCAN+rVV10", "program": "our DFT code", "energy_above_hull_meV_per_atom": 403, "magnetic_order": "none"}, "run_times": {"this_property": ["Our DFT code, r²SCAN+rVV10 single point with Bader charges (64 atoms, 70 k-points): 56 s on 16 vCPUs (Intel Xeon)."]}}